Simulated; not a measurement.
{"formula": "Sr3CaBr6Cl2", "space_group": "C2/m", "property": "relaxed structure and formation energy", "method": {"name": "r²SCAN+rVV10", "program": "dft"}, "notes": ["A learned potential took the relaxation's first steps, and DFT finished it. No distortion of lower symmetry was looked for, except any that an order of spins or orbitals brings, so the crystal may be unstable against one.", "The hull is built from a list of measured and predicted phases of these elements, in the same method. Most of those were relaxed by a learned potential and then loosely by DFT, which in a few left the potential's cell as it was.", "A label such as Sr1 counts that element's sites, in the structure's order.", "Our list of phases has no other structure of this formula, so none was compared.", "The gap of a halide in r²SCAN+rVV10 is typically 25 to 35% too narrow, by our tests."], "structure": {"cell": {"a": 14.937, "b": 8.74, "c": 6.344, "beta": 93.5}, "sites": [["Sr", "2a", 0, 0, 0], ["Sr", "4f", 0.25, 0.25, 0.5], ["Ca", "2d", 0, 0.5, 0.5], ["Br", "4i", 0.3461, 0, 0.7518], ["Br", "8j", 0.0847, 0.2583, 0.7543], ["Cl", "4i", 0.1673, 0, 0.2595]], "relaxed_in": "r²SCAN+rVV10", "before_relaxation": {"source": "a calculated one from the Alexandria database", "space_group": "C2/m", "cell": {"a": 15.16, "b": 8.835, "c": 6.554, "beta": 93.8}, "sites": [["Sr", "2a", 0, 0, 0], ["Sr", "4f", 0.25, 0.25, 0.5], ["Ca", "2d", 0, 0.5, 0.5], ["Br", "4i", 0.3468, 0, 0.7416], ["Br", "8j", 0.085, 0.2569, 0.7504], ["Cl", "4i", 0.1654, 0, 0.2651]]}}, "values": {"formation_energy_eV_per_atom": -2.461, "energy_above_hull_meV_per_atom": 76, "cohesive_energy_eV_per_atom": 4.09, "band_gap_eV": 5.17, "gap_is_direct": true, "least_direct_gap_eV": 5.17, "density_g_per_cm3": 3.43, "volume_Å3_per_atom": 34.44, "magnetic_order": "none", "dimensions_of_bonding": 3, "is_polar": false, "nearest_neighbours_Å": {"Ca–Br": 2.88, "Sr–Cl": 2.9}, "neighbours": {"Sr1": "2 Cl at 2.91 Å and 4 Br at 3.06 Å [SrCl₂Br₄ octahedron, angles 85 to 95°]", "Sr2": "2 Cl at 2.90 Å and 4 Br (2 at 3.02 and 2 at 3.03 Å) [SrCl₂Br₄ octahedron, angles 84 to 96°]", "Ca": "6 Br (2 at 2.88 and 4 at 2.90 Å) [CaBr₆ octahedron, angles 87 to 93°]", "Br1": "1 Ca at 2.88 Å and 2 Sr at 3.02 Å", "Br2": "1 Ca at 2.90 Å and 2 Sr at 3.03 and 3.06 Å", "Cl": "3 Sr (2 at 2.90 and 1 at 2.91 Å)"}, "lowest_mixture_of_other_formulas": [{"formula": "SrBrCl", "space_group": "Pnma", "share_of_atoms": 0.5, "formation_energy_eV_per_atom": -2.713, "structure_is_from": "our own calculations"}, {"formula": "SrBr2", "space_group": "P4/n", "share_of_atoms": 0.25, "formation_energy_eV_per_atom": -2.424, "structure_is_from": "the Materials Project"}, {"formula": "CaBr2", "space_group": "R-3m", "share_of_atoms": 0.25, "formation_energy_eV_per_atom": -2.298, "structure_is_from": "Alexandria"}], "energy_above_that_mixture_meV_per_atom": 76}, "notes_on_the_results": {"notes": ["Through its 4 Br and 2 Cl, Sr1 shares corners with 8 Sr (Sr–Cl/Br–Sr 128 to 129°) and 4 Ca. Through its 4 Br and 2 Cl, Sr2 shares edges with 2 Sr and 2 Ca, and corners with 4 Sr (Sr–Cl/Br–Sr 128 to 129°). Through its 6 Br, Ca shares edges with 4 Sr, and corners with 4 Sr.", "The formation energy is relative to fcc Sr (ferromagnetic in r²SCAN+rVV10, unlike the real metal; the moments lower that metal by about 8 meV per Sr atom), fcc Ca, solid Br₂ and Cl₂ molecules.", "The CaBr₂ in the mixture lies 7 meV per atom below a measured form, which is in space group Pnnm (COD 4031227).", "No moments survive from a start with parallel spins.", "The band gap is direct, at Γ."], "on_the_method": {"known_error": "On compounds with a large volume per atom in our tests, it missed measured formation enthalpies by 0.06 eV per atom and volumes by 1.7% on average. Its competing phases and elements may have used any of our builds. Put on one zero, their energies agreed within 0.13 meV per atom in nine of ten, but about one magnetic run in fifty ended in another state."}}, "run_times": {"relaxation_and_ground_state": ["The learned potential PET-MAD, first guess at the structure, which DFT may not use (12 atoms): 12 s on 4 vCPUs (AMD EPYC).", "r²SCAN+rVV10 single point (12 atoms, 24 k-points, spin-polarised): 17 s on 4 vCPUs (Intel Xeon).", "r²SCAN+rVV10 single point (12 atoms, 96 k-points): 8 s on 16 vCPUs (Intel Xeon).", "r²SCAN+rVV10 relaxation (12 atoms, 24 k-points, 6 steps): 8 s on 16 vCPUs (Intel Xeon).", "r²SCAN+rVV10 single point with band energies (12 atoms, 24 k-points, bands at 78 k-points): 7 s on 16 vCPUs (AMD EPYC).", "r²SCAN+rVV10 single point with band energies (12 atoms, 24 k-points, bands at 5 k-points): 8 s on 4 vCPUs (Intel Xeon).", "Together these used 8.6 vCPU-minutes."]}}